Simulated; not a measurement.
{"formula": "CaAgInF6", "space_group": "P4_2nm", "property": "Seebeck coefficient against doping and temperature", "of": {"carriers": "electrons"}, "method": {"name": "Boltzmann equation at a constant relaxation time, on r²SCAN's bands with spin–orbit coupling", "program": "The DFT code and BoltzTraP2 26.3.1", "known_error": "In our only tests with gaps over 1 eV in r²SCAN, on three oxides and TiCoSb, whose gaps reach 2.2 eV, it fell short of all 14 measured coefficients, typically by a third. Our checks add no k-points between the lines that a note describes, so a value can occasionally be off by several times what they show, above all where many bands cross near an edge, as in a supercell."}, "notes": ["Each mass is that of one parabolic band with as many electrons and the same conductivity or Seebeck coefficient.", "The values without an axis are for grains of all orientations side by side.", "While one sign of carrier conducts, the coefficient depends on how the relaxation time changes with energy, and not on its length. The second set of values has scattering in proportion to the density of states, which in doped crystals missed measurements by more, nearly always falling short, and sometimes had the wrong sign.", "The highest power factor is sought among the dopings of 10¹⁷ to 10²¹ per cm³ that give the coefficient the carriers' own sign, and leave the Fermi level within 0.5 eV of the gap.", "Doping only moves the Fermi level in the static crystal's bands, which is crude at 10²¹ per cm³. Phonon drag and polarons are left out, and whether the crystal can be so doped or so heated isn't calculated.", "The remaining notes are on the crystal's structure and ground state.", "r²SCAN puts Cu's and Ag's filled d levels too high, so such a compound's gap is typically 1 to 2 eV too narrow, and can close."], "caution": "Some of these results are doubtful; see the notes after them.", "values": {"net_doping_per_cm3": [1e+18, 1e+19, 1e+20, 1e+21], "seebeck_coefficient_microvolt_per_K": {"300 K": [-418, -226, -75, null], "600 K": [-508, -312, -134, null], "900 K": [-561, -364, -178, null]}, "seebeck_coefficient_with_scattering_by_density_of_states_microvolt_per_K": {"300 K": [-373, -185, -50, null], "600 K": [-462, -267, -98, null], "900 K": [-514, -317, -136, null]}, "seebeck_coefficient_by_axis_microvolt_per_K": {"a": {"300 K": [-418, -226, -75, null], "600 K": [-508, -312, -134, null], "900 K": [-561, -364, -178, null]}, "c": {"300 K": [-418, -226, -75, null], "600 K": [-508, -312, -135, null], "900 K": [-562, -365, -179, null]}}, "conductivity_over_relaxation_time_1e18_per_ohm_m_s": {"300 K": [0.05, 0.5, 4.9, null], "600 K": [0.049, 0.49, 4.8, null], "900 K": [0.048, 0.48, 4.7, null]}, "conductivity_over_relaxation_time_by_axis_1e18_per_ohm_m_s": {"a": {"300 K": [0.05, 0.49, 4.8, null], "600 K": [0.048, 0.48, 4.7, null], "900 K": [0.048, 0.47, 4.7, null]}, "c": {"300 K": [0.052, 0.51, 5.0, null], "600 K": [0.051, 0.51, 5.0, null], "900 K": [0.05, 0.5, 4.9, null]}}, "fermi_level_above_the_conduction_band_bottom_eV": {"300 K": [-0.06, 0.01, 0.13, null], "600 K": [-0.18, -0.05, 0.12, null], "900 K": [-0.31, -0.13, 0.09, null]}, "conductivity_mass_in_electron_masses": {"300 K": [0.56, 0.56, 0.58, null], "600 K": [0.57, 0.57, 0.59, null], "900 K": [0.58, 0.58, 0.59, null]}, "seebeck_mass_in_electron_masses": {"300 K": [0.56, 0.56, 0.56, null], "600 K": [0.56, 0.56, 0.56, null], "900 K": [0.56, 0.56, 0.57, null]}, "highest_power_factor_over_relaxation_time_1e10_W_per_m_K2_s": {"300 K": 3.1, "600 K": 8.7, "900 K": 16}, "doping_at_that_power_factor_per_cm3": {"300 K": 4e+19, "600 K": 1e+20, "900 K": 2e+20}, "seebeck_coefficient_at_that_power_factor_microvolt_per_K": {"300 K": -131, "600 K": -132, "900 K": -133}, "gap_of_these_bands_eV": 2.44}, "structure": {"cell": {"a": 5.205, "c": 10.516}, "sites": [["Ag", "2a", 0, 0, 0], ["Ca", "2a", 0, 0, 0.3303], ["In", "2a", 0, 0, 0.6659], ["F", "4c", 0.1777, 0.1777, 0.51], ["F", "4c", 0.1974, 0.1974, 0.8078], ["F", "4c", 0.2182, 0.2182, 0.179]], "relaxed_in": "r²SCAN", "starting_structure": "a calculated one from the Alexandria database"}, "ground_state": {"method": "r²SCAN", "program": "dft", "energy_above_hull_meV_per_atom": 37, "magnetic_order": "none"}, "notes_on_the_results": {"notes": ["The bands have a gap of 2.44 eV, against a gap of 2.50 eV without spin–orbit coupling.", "Within 0.3 eV of their bottom, the conduction bands have minima at Γ (one valley).", "The sums count the calculated bands' states within 1.2 eV of the band edges, with BoltzTraP2's limit on the Fermi function's argument (fd._FD_XMAX) set to 60. For the second set, our script finds the mean squared velocity at each energy in bins of 0.005 meV, on up to eight randomly shifted k-meshes.", "BoltzTraP2 interpolated the bands from 405 k-points that symmetry leaves distinct, and misses further points near the edges by about 1 meV. The crystal's lattice planes lie up to 10.5 Å apart, so each k-point near a band edge was put on a line of 16 across the zone, at right angles to those planes. As a check, the sums were repeated with lines of half as many, and with a Fourier series that is smoother from one line to the next, each time with other random shifts. That changes the given tables of Seebeck coefficients and conductivities by 2% or less, with a coefficient's size taken as at least 86 μV/K and at most 500.", "A null Seebeck coefficient at one doping is where the Fermi level would lie over 0.5 eV beyond the gap, which wasn't calculated."]}, "run_times": {"this_property": ["r²SCAN+SOC single point with band energies, 3 runs (18 atoms, 36 k-points): from 29 s (bands at 16 k-points) to 97 s (bands at 107 k-points) on 16 vCPUs (Intel Xeon), summing to 2.6 min.", "r²SCAN+SOC single point with band energies, 2 runs (18 atoms, 36 k-points, bands at 152 k-points): 2.4 to 2.5 min each on 16 vCPUs (Intel Xeon).", "BoltzTraP2, band interpolation and Boltzmann transport, 3 runs (18 atoms, 22 bands): from 30 s to 30 s (both of those: 405 irreducible k-points) on 4 vCPUs (AMD EPYC), summing to 90 s.", "BoltzTraP2, band interpolation and search for valleys (18 atoms, 22 bands, 107 irreducible k-points): 3 s on 4 vCPUs (AMD EPYC).", "Together these used 2.1 vCPU-hours."]}}